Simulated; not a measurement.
{"formula": "In2CrSbO8", "space_group": "Cmmm", "property": "band gap and magnetic moments under pressure", "method": {"name": "r²SCAN+U (U = 1 eV on Cr), from cells of slightly less and more volume with the shape and atoms relaxed, at 0 K", "program": "dft", "known_error": "In our tests of r²SCAN on nine mostly stiff crystals without moments, the gap's dE/d ln V was on average 1.0 eV from the measured one and its dE/dP 7 meV per GPa, though a soft crystal's error per GPa can be many times that, and those tests say nothing of a magnet's slopes."}, "notes": ["The slopes leave out spin–orbit coupling, which can change them.", "The remaining notes are on the crystal's structure and ground state.", "r²SCAN+U can choose the wrong magnetic order, or give one to a crystal that really has none."], "caution": "The crystal's structure or ground state is in some doubt; see the notes after the results.", "values": {"gap_slope_with_pressure_meV_per_GPa": 16.0, "gap_slope_with_log_volume_eV": -3.07, "least_direct_gap_slope_with_log_volume_eV": -3.77, "log_moment_slope_with_log_volume": 1.63, "hydrostatic_bulk_modulus_GPa": 192}, "structure": {"cell": {"a": 6.588, "b": 6.792, "c": 6.256}, "sites": [["In", "4k", 0, 0, 0.2456], ["Cr", "2b", 0.5, 0, 0], ["Sb", "2c", 0.5, 0, 0.5], ["O", "4g", 0.229, 0, 0], ["O", "4h", 0.2069, 0, 0.5], ["O", "8n", 0, 0.3187, 0.2413]], "relaxed_in": "r²SCAN+U (U = 1 eV on Cr)", "starting_structure": "a calculated one from the Alexandria database"}, "ground_state": {"method": "r²SCAN+U", "program": "dft", "energy_above_hull_meV_per_atom": 103, "band_gap_eV": 0.52, "band_gap_with_spin_orbit_eV": 0.52, "magnetic_order": "antiferromagnetic", "kind_of_order_is_decided_in_this_method": false}, "notes_on_the_results": {"notes": ["With 2% less and more volume (steps of 0.02 in ln V), and the shape and atoms relaxed, in the same magnetic order, the pressure changes by +4.05 and −3.63 GPa, which is a bulk modulus of 192 GPa. Each 1% of volume changes a by 0.30%, b by 0.48% and c by 0.22%.", "The r²SCAN+U gap changes by +62 meV when squeezed and by −61 meV when stretched, so dE/d ln V is −3.07 eV and dE/dP is 16.0 meV per GPa.", "The least direct gap changes by +76 meV when squeezed and by −75 meV when stretched, so its dE/d ln V is −3.77 eV and its dE/dP is 19.6 meV per GPa.", "The integral of the spin density's size, which is 0.15 μB per atom, changes by −3.09% when squeezed and by +3.43% when stretched, so d ln m/d ln V is 1.63.", "The remaining notes are on the crystal's structure and ground state.", "The magnetic order is undecided, since the lowest states are too close to rank with confidence.", "The gap depends on the order: in r²SCAN+U and on the same k-points, another state, with a net moment of 1.0 μB per formula unit, has a gap that is 0.26 eV narrower.", "In our tests on oxides of tetravalent or pentavalent Cr, so narrow a gap in r²SCAN with a U was typically a quarter of HSE06's. So it may be several times too narrow, though the only one that we could set against measurement was too wide."]}, "run_times": {"this_property": ["r²SCAN+U relaxation in a fixed cell, 6 runs (24 atoms, 128 k-points, spin-polarised): from 22 s (4 steps) to 54 s (3 steps) on 16 vCPUs, summing to 3.5 min.", "r²SCAN+U single point with band energies, 3 runs (24 atoms, 128 k-points, bands at 32 k-points, spin-polarised): 16 to 19 s each on 16 vCPUs (AMD EPYC), summing to 52 s.", "Together these used 70 vCPU-minutes."]}}